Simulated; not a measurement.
{"material": "amorphous As₃₈Ge₃₂Se₃₀", "family": "selector and phase-change alloys", "design": {"base": "Se", "second": "As", "second_percent": 38, "third": "Ge", "third_percent": 32, "fourth": null, "fourth_percent": 0}, "nominal_atomic_percent": {"As": 38.0, "Ge": 32.0, "Se": 30.0}, "method": "One cell of this glass, which learned potentials quenched from the melt and DFT then relaxed. One cell's values scatter about the glass's. The melts were cooled under a load, which was chosen to bring six trial glasses near their measured densities. So fast a quench leaves more disorder than a real glass has, and the composition may really crystallise or unmix. VASP then calculated the cells in r²SCAN+rVV10 at one k-point, without spin. A cell counts as relaxed if no force is over 0.15 eV/Å. A learned potential proposes how the ions follow a strain or a field, and directions in which it slides are pinned. That can leave one cell's modulus a fifth too high. The moduli are Voigt's averages, an upper bound. Neighbours are counted within 0.4 Å of the sum of their covalent radii but not across four-membered rings, and their means are over the atoms. The mean bond length averages each kind of bond's median. The formation energy is from the elements' crystals and molecules, whose runs had their own cutoff and k-meshes, with no correction. The electrons' responses are plain r²SCAN's. The spectrum is of independent electrons on a finer mesh, with the empty bands raised by HSE06's shift. Tauc's line is fitted where α is 100,000 to 400,000 per cm. The index is at 1550 nm, from that spectrum alone. The index leaves out the defects' absorption, below the Tauc gap or under 0.25 eV in r²SCAN. A nearly gapless cell's index can be a fifth from the others'.", "check_against_measurements": {"summary": "Against measurements on chalcogenide films and glasses, this method's mean error, and its root-mean-square error in a change, were: density 3% low and 4% (32 cases, and 1 with no value); Young's modulus 14% low and 20% (32 cases); index 7% high and 11% (18 cases); dielectric constant κ 4% high and 24% (8 cases, and 2 with no value); Tauc gap 22% low and 29% (27 cases). Over amorphous materials of all sorts, they were 1% high and 2% for 50 bond lengths, and 1% high and 13% for 53 coordination numbers. Between like materials the Tauc gap did no better than predicting no change. There were too few cases to judge dielectric constant κ. No formation energy or thermal conductivity was compared.", "properties": {"density": {"bar": "met", "least_change_taken_as_resolved": "10%"}, "Young's modulus": {"bar": "missed, with an error in a change of 20%, against a bar of 13% and 44% for predicting no change", "least_change_taken_as_resolved": "22%"}, "refractive index": {"bar": "missed, with an error in a change of 11%, against a bar of 3.5% and 22% for predicting no change", "least_change_taken_as_resolved": "13%"}, "mean bond length": {"bar": "missed, with an error in a change of 2.7% among films, against a bar of 2% and 22% for predicting no change", "least_change_taken_as_resolved": "4%"}, "mean coordination number": {"bar": "missed, with an error in a change of 13% (15% among films), against a bar of 10% and 69% for predicting no change", "least_change_taken_as_resolved": "17%"}}, "failed": {"Tauc gap, between like materials": "an error in a change of 29%, against a bar of 9% and 24% for predicting no change"}}, "atoms_in_the_cell": {"As": 38, "Ge": 32, "Se": 30}, "density_g_per_cm3": 4.756, "youngs_modulus_gpa": 33.586, "mean_coordination": 3.04, "mean_bond_length_angstrom": 2.461, "formation_energy_ev_per_atom": -0.029, "static_dielectric_constant": 19.403, "refractive_index": 3.751, "tauc_gap_ev": 0.621, "bulk_modulus_gpa": 23.152, "shear_modulus_gpa": 13.347, "electronic_dielectric_constant": 12.667, "hse06_gap_between_levels_at_gamma_ev": 0.787, "failures": [], "structure_from_the_learned_potential": {"cubic_cell_side_angstrom": 13.837, "positions_angstrom": {"As": [[13.791, 2.172, 7.736], [12.076, 0.425, 4.351], [8.906, 9.712, 4.992], [2.807, 10.784, 1.048], [11.968, 10.088, 12.666], [3.556, 2.954, 11.291], [3.282, 12.636, 13.175], [4.689, 13.463, 4.606], [2.666, 0.957, 10.159], [10.249, 1.875, 3.657], [11.277, 10.446, 4.989], [1.823, 2.401, 0.678], [13.242, 6.12, 8.989], [6.831, 0.691, 5.093], [1.342, 3.882, 11.801], [9.195, 6.919, 12.527], [4.97, 0.059, 10.368], [1.56, 5.728, 10.171], [6.948, 7.122, 13.583], [13.776, 8.885, 13.767], [12.496, 4.287, 4.602], [13.164, 4.098, 2.257], [3.114, 0.857, 6.068], [7.813, 12.737, 3.655], [0.821, 5.346, 5.146], [2.773, 4.512, 1.752], [6.4, 2.77, 2.56], [7.641, 6.441, 2.044], [1.958, 2.231, 4.34], [1.339, 13.792, 12.065], [11.546, 4.765, 10.166], [4.751, 0.873, 2.482], [9.466, 0.036, 2.269], [13.481, 7.523, 4.922], [13.427, 6.546, 13.153], [1.907, 0.602, 2.453], [4.019, 1.842, 13.471], [1.004, 7.705, 2.898]], "Ge": [[10.417, 12.787, 5.757], [0.88, 10.206, 2.598], [7.025, 5.197, 5.99], [13.509, 2.158, 5.299], [11.231, 2.713, 1.55], [5.893, 1.293, 8.427], [8.0, 8.785, 2.827], [4.988, 3.786, 0.779], [8.005, 1.602, 1.08], [10.24, 8.693, 0.043], [4.203, 10.451, 6.255], [8.281, 4.053, 7.887], [6.352, 8.689, 10.037], [11.601, 2.737, 8.742], [3.673, 10.8, 11.51], [10.351, 9.694, 9.541], [9.665, 5.931, 8.959], [11.715, 10.147, 7.427], [3.071, 7.819, 10.342], [6.131, 12.79, 1.725], [13.003, 6.504, 1.696], [11.904, 12.956, 9.959], [0.519, 4.548, 7.46], [9.124, 7.46, 5.831], [5.359, 10.389, 1.178], [2.178, 9.391, 12.951], [13.329, 13.757, 2.251], [1.155, 9.023, 6.082], [4.316, 11.774, 9.325], [1.852, 5.561, 13.53], [5.181, 6.736, 2.741], [8.734, 7.905, 10.275]], "Se": [[11.441, 1.306, 10.678], [8.627, 10.223, 1.001], [10.99, 7.074, 7.256], [12.798, 11.44, 1.844], [5.869, 9.952, 12.027], [7.073, 7.38, 7.003], [11.018, 7.736, 2.133], [6.256, 4.886, 12.931], [1.448, 11.066, 4.782], [7.066, 13.735, 13.535], [12.281, 12.62, 7.579], [9.426, 3.3, 0.115], [6.073, 10.424, 8.328], [4.64, 2.579, 6.831], [5.123, 6.698, 9.713], [12.253, 0.891, 0.372], [7.256, 13.543, 7.265], [12.149, 8.681, 10.753], [8.948, 5.451, 4.569], [9.896, 11.803, 10.563], [5.662, 9.302, 3.453], [5.003, 5.267, 4.716], [9.927, 2.531, 7.058], [2.661, 11.813, 7.736], [3.247, 8.179, 6.654], [0.073, 9.468, 8.127], [3.441, 7.302, 12.924], [0.186, 12.07, 10.759], [7.058, 3.021, 9.627], [2.714, 4.716, 8.368]]}}, "structure_relaxed_by_dft": {"cubic_cell_side_angstrom": 13.808, "positions_angstrom": {"As": [[13.789, 2.091, 7.811], [12.037, 0.359, 4.379], [8.859, 9.626, 5.012], [2.746, 11.34, 0.938], [11.954, 10.047, 12.766], [3.647, 2.999, 11.259], [3.552, 12.761, 12.643], [4.704, 13.476, 4.616], [2.724, 1.075, 9.968], [10.201, 1.784, 3.659], [11.246, 10.358, 4.999], [1.782, 2.387, 0.718], [13.231, 6.063, 8.972], [6.891, 0.678, 5.047], [1.449, 3.919, 11.823], [9.098, 6.899, 12.5], [4.973, 0.043, 10.277], [1.591, 5.784, 10.208], [6.83, 7.209, 13.515], [13.763, 8.824, 0.05], [12.451, 4.219, 4.655], [13.154, 3.976, 2.302], [3.215, 0.961, 6.138], [7.789, 12.62, 3.629], [0.825, 5.279, 5.192], [2.765, 4.497, 1.829], [6.427, 2.766, 2.573], [7.6, 6.467, 1.996], [1.946, 2.223, 4.379], [1.441, 0.035, 11.881], [11.54, 4.748, 10.183], [4.752, 0.881, 2.472], [9.44, 13.754, 2.231], [13.378, 7.427, 4.922], [13.449, 6.499, 13.139], [1.919, 0.585, 2.497], [3.99, 1.84, 13.451], [0.928, 7.528, 2.917]], "Ge": [[10.393, 12.713, 5.783], [1.06, 10.071, 2.522], [6.945, 5.117, 5.962], [13.477, 2.084, 5.362], [11.242, 2.614, 1.571], [5.931, 1.327, 8.382], [7.912, 8.808, 2.807], [4.97, 3.785, 0.814], [7.998, 1.57, 1.071], [10.2, 8.624, 0.086], [3.834, 10.574, 5.922], [8.249, 4.035, 7.917], [6.396, 8.792, 9.913], [11.597, 2.718, 8.757], [3.672, 10.724, 11.264], [10.369, 9.641, 9.579], [9.64, 5.903, 8.949], [11.672, 10.12, 7.459], [3.083, 7.925, 10.418], [6.086, 12.724, 1.683], [12.922, 6.36, 1.699], [11.862, 12.924, 10.003], [0.597, 4.458, 7.513], [9.092, 7.342, 5.769], [5.17, 10.397, 1.057], [2.113, 9.655, 12.998], [13.312, 13.605, 2.277], [1.055, 8.937, 6.099], [4.352, 11.731, 9.137], [1.933, 5.624, 13.565], [5.139, 6.757, 2.715], [8.705, 7.887, 10.226]], "Se": [[11.351, 1.304, 10.693], [8.667, 10.239, 1.031], [10.95, 6.982, 7.214], [12.765, 11.286, 1.984], [5.919, 10.087, 11.884], [7.036, 7.315, 6.947], [10.828, 7.43, 2.107], [6.084, 4.964, 12.876], [1.301, 11.013, 4.839], [7.04, 13.687, 13.479], [12.253, 12.589, 7.621], [9.44, 3.298, 0.165], [6.096, 10.411, 8.116], [4.823, 2.713, 6.744], [5.143, 6.789, 9.81], [12.211, 0.764, 0.397], [7.305, 13.526, 7.226], [12.2, 8.658, 10.827], [8.874, 5.314, 4.519], [9.873, 11.734, 10.618], [5.576, 9.309, 3.404], [4.924, 5.295, 4.682], [9.969, 2.576, 7.042], [2.595, 11.929, 7.643], [3.187, 8.211, 6.638], [0.03, 9.394, 8.163], [3.413, 7.491, 13.027], [0.191, 12.029, 10.787], [7.158, 2.928, 9.699], [2.797, 4.774, 8.426]]}}, "run_times": ["melt and quench on a learned NEP in LAMMPS, and an anneal on PET-MAD-S 1.6, 6 runs (100 atoms): 1,274 to 1,627 s each on 4 vCPUs (AMD EPYC).", "r²SCAN+rVV10 relaxation in VASP, 6 runs (100 atoms): 352 to 712 s each on 16 vCPUs (AMD EPYC, Intel Xeon).", "r²SCAN response to a field in VASP, 4 runs (100 atoms): 1,218 to 7,032 s each on 16 vCPUs (AMD EPYC, Intel Xeon).", "r²SCAN+rVV10 force constants in VASP, 3 runs (100 atoms): 343 to 606 s each on 16 vCPUs (AMD EPYC, Intel Xeon).", "r²SCAN+rVV10 elastic constants in VASP, 6 runs (100 atoms): 566 to 1,268 s each on 16 vCPUs (AMD EPYC, Intel Xeon).", "HSE06 levels in VASP, 4 runs (100 atoms): 177 to 228 s each on 16 vCPUs (AMD EPYC).", "r²SCAN optical spectrum in VASP, 4 runs (100 atoms): 362 to 687 s each on 16 vCPUs (AMD EPYC)."]}